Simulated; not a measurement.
{"formula": "C22H13IO2", "space_group": "P-1", "property": "effective masses", "method": {"name": "r²SCAN+rVV10 without spin–orbit coupling or phonons, as the bare bands' conductivity masses, averaged over each edge's carriers at 300 K", "program": "The DFT code and BoltzTraP2 26.3.1"}, "notes": ["A carrier's mass is the harmonic mean over directions.", "The distance to the next band is the least at one k-point, among the states within 0.1 eV of the edge.", "A density-of-states mass gives the effective density of states at 300 K, and can lie under the conductivity mass where a band isn't parabolic.", "Spin–orbit coupling on its heavy atoms can change the masses markedly.", "Values are capped at 50 mₑ. A heavier mass is only rough, and the interpolation's noise can make it far too light.", "Coordinates of k are in the reciprocal axes of the conventional cell.", "The remaining notes are on the crystal's structure and ground state.", "In a crystal of molecules, the gap in r²SCAN+rVV10 was typically 35 to 45% narrower than by G₀W₀ in our tests."], "caution": "Some of these results are doubtful; see the notes after them.", "values": {"electron_mass_mₑ": 6.6, "electron_masses_by_direction_mₑ": {"at 15° from the normal to the ac plane": 4.0, "at 12° from [1−11]": 7.6, "at 9° from [10−1]": 14}, "electron_density_of_states_mass_mₑ": 5.0, "effective_density_of_conduction_states_at_300_K_per_cm3": 2.8e+20, "conduction_bottom_at": "zone-boundary point k = (0.5, 0, 0)", "distance_to_the_next_conduction_band_eV": 0.02, "hole_mass_mₑ": 31, "hole_masses_by_direction_mₑ": {"at 6° from a": 12, "at 20° from the normal to the ac plane": "over 50", "at 7° from the normal to the ab plane": "over 50"}, "hole_density_of_states_mass_mₑ": 12, "effective_density_of_valence_states_at_300_K_per_cm3": 1.1e+21, "valence_top_at": "Γ", "distance_to_the_next_valence_band_eV": 0.12}, "structure": {"cell": {"a": 9.277, "b": 9.689, "c": 10.694, "alpha": 99.38, "beta": 92.44, "gamma": 119.17}, "sites": [["C", "2i", 0.0215, 0.325, 0.039], ["C", "2i", 0.0366, 0.6618, 0.8435], ["C", "2i", 0.0792, 0.7116, 0.0753], ["C", "2i", 0.1221, 0.0525, 0.8626], ["C", "2i", 0.1569, 0.1455, 0.7699], ["C", "2i", 0.1872, 0.5004, 0.5319], ["C", "2i", 0.1941, 0.6811, 0.8448], ["C", "2i", 0.2173, 0.7161, 0.4051], ["C", "2i", 0.2324, 0.6632, 0.5155], ["C", "2i", 0.2413, 0.7381, 0.0759], ["C", "2i", 0.2458, 0.0901, 0.9615], ["C", "2i", 0.2605, 0.877, 0.4187], ["C", "2i", 0.2869, 0.6713, 0.7339], ["C", "2i", 0.2894, 0.7661, 0.6351], ["C", "2i", 0.2971, 0.7205, 0.9594], ["C", "2i", 0.316, 0.2772, 0.7767], ["C", "2i", 0.3174, 0.9806, 0.5392], ["C", "2i", 0.3334, 0.9268, 0.6493], ["C", "2i", 0.4063, 0.2212, 0.9685], ["C", "2i", 0.4403, 0.3144, 0.8747], ["C", "2i", 0.4559, 0.7157, 0.8027], ["C", "2i", 0.4598, 0.7409, 0.9312], ["H", "2i", 0.039, 0.3608, 0.2458], ["H", "2i", -0.0011, 0.9491, 0.8573], ["H", "2i", 0.0306, 0.7203, 0.1648], ["H", "2i", 0.0614, 0.1148, 0.6914], ["H", "2i", 0.1454, 0.341, 0.0366], ["H", "2i", 0.1704, 0.6331, 0.3128], ["H", "2i", 0.2193, 0.015, 0.0317], ["H", "2i", 0.2508, 0.9245, 0.3357], ["H", "2i", 0.3215, 0.7709, 0.1651], ["H", "2i", 0.3432, 0.3505, 0.7052], ["H", "2i", 0.3505, 0.1058, 0.5468], ["H", "2i", 0.3764, 1.0078, 0.7425], ["H", "2i", 0.4359, 0.5826, 0.1203], ["O", "2i", 0.1354, 0.3753, 0.4541], ["O", "2i", 0.21, 0.5055, 0.6597], ["I", "2i", 0.3663, 0.2977, 0.3017]], "relaxed_in": "r²SCAN+rVV10", "starting_structure": "a measured one from the Crystallography Open Database"}, "ground_state": {"method": "r²SCAN+rVV10", "program": "dft", "energy_above_hull_meV_per_atom": 220, "magnetic_order": "none"}, "notes_on_the_results": {"notes": ["Holes, whose edge lies at Γ: 12.4 mₑ at 6° from a, 70 at 20° from the normal to the ac plane and 360 at 7° from the normal to the ab plane, with a harmonic mean of 30.6. Their density-of-states mass, with all bands and valleys, is 12.2 mₑ. At the edge's own wavevector, the next band lies 0.15 eV lower. Among the states within 0.1 eV of the edge, that vertical distance falls to about 0.12 eV.", "HSE06 puts the valence top at zone-boundary point k = (0, 0, 0.5), so the holes' masses may differ from these.", "With spin–orbit coupling the valence top is at the zone-boundary point k = (0, 0, 0.5), so the holes' masses may differ from these.", "The remaining notes are on the crystal's structure and ground state.", "Its volume ends 6% smaller than in the measured structure from which it began. The calculation leaves out thermal and zero-point expansion."], "on_the_method": {"known_error": "We have no test on crystals of molecules or on bands as narrow as its electrons' and holes', whose masses depend strongly on the functional, and whose real carriers often hop as small polarons."}}, "run_times": {"this_property": ["r²SCAN+rVV10 single point with band energies, 4 runs (76 atoms, 18 k-points): from 25 s (bands at 42 k-points) to 2.6 min (bands at 320 k-points) on 16 vCPUs, summing to 5.2 min.", "BoltzTraP2, band interpolation and Boltzmann transport (76 atoms, 6 bands, 283 irreducible k-points): 3 s on 4 vCPUs (AMD EPYC).", "Together these used 83 vCPU-minutes."]}}